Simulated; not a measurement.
{"film": "amorphous In–Ga–Zn oxide (In:Ga:Zn = 10:1:1)", "defect": "one added H", "method": "Plane-wave PAW DFT in VASP 6.6.1, with the potentials In_d, Ga_d_GW, Zn, O and H, at 450 eV, in a periodic amorphous cell of about 72 metal atoms, made self-consistent at the one k-point (¼, ¼, ¼). Each run begins with a rough one in PBEsol, which in a charged cell gives a BRMIX warning, as it starts from neutral atoms. Every run is a single point at a structure that r²SCAN relaxed in our DFT code, in a cell that a learned potential had quenched. A defect's structure is a minimum from a search about one site. It needn't be the lowest there, nor its charge the stable one. The cell has one defect for about 100 O, and a uniform background cancels any charge. Its O are matched to the perfect film's by the least movement, which also names any vacant site, and a distance from the defect is from the nearest of that site and its H. r²SCAN and LAK are meta-GGAs, and HSE06 is a screened hybrid. A shift is a core electron's binding energy, as XPS sees it, less its element's mean in the perfect cell. An initial-state shift has no hole, and is that of the depth of r²SCAN's 1s level, for the metals too. A shift with the hole comes from the cost in total energy of taking an electron from one atom's O 1s, In 3d, Ga 2p or Zn 2p shell and out of the cell, while the valence electrons relax, without spin, and the atoms and the other core electrons are held. That cost less the 1s level's depth is set against its mean over eight O, or two atoms of that metal, drawn at random from the perfect cell, and the difference is added to the initial-state shift. A defect's cell is aligned with the perfect one on the levels of the half of the atoms that lie furthest from the defect. The atoms described are any hydroxyl's O, the nearest metal to any H on metal and, where electrons are trapped, the nearby metal or pair of metals whose spheres gain most s electrons in r²SCAN. Beside an H, those must also match the metals that hold the electrons in our DFT code. If that leaves no O or no metal, the most changed one is added, which is that within 4 Å whose 1s level the defect moves most, up or down. In, Ga and Zn count as bonded to O within 2.65, 2.35 and 2.5 Å, and to H within 2.45, 2.2 and 2.25, and H to O within 1.3.", "film's_making": "The film is modelled by 7 cubic, periodic and stoichiometric cells of 177 atoms, with no surface and no hydrogen of their own. A learned potential cooled each from a melt, at 30 K/ps from 1,900 to 700 K, at no pressure. Most compositions were cooled more slowly, but those like this one then tend to crystallise. 1 more of this film's cells was dropped for beginning to crystallise. r²SCAN relaxed the cells to zero pressure, though a cube keeps a shear stress of about 1 GPa, and aged them: it put a vacancy (neutral, and +2) or a proton at each O, or a hydride beside each metal atom, relaxed, undid that and relaxed again, and kept any form that was over 0.04 eV lower with no O–O or metal–metal bond. A wider search can still find lower ones. A sputtered or ALD film isn't made so, and its structure may differ.", "known_errors": "An initial-state shift can have the wrong sign beside a defect: in our first 450 or so defects, r²SCAN's hole added 0.4 to 1.0 eV at a hydroxyl, and took 0.3 to 1.0 eV from a metal with trapped electrons, 0.2 ± 0.1 from a hydride's metal and 0.1 ± 0.2 from an O beside a vacancy. Beside a charged defect that was alone, with no free carriers, the shifts would be roughly 0.2 eV higher for each positive charge and lower for each negative one, which can be 100% of them, and that isn't added. The few drawn atoms leave the zero of the shifts with a hole unsure by about 0.04 eV, or 8% of a shift of 0.5 eV. In five defects' cells, a cutoff of 600 eV or four k-points moved r²SCAN's shifts by at most 0.01 eV, or 2% of their mean size. Between gases, such shifts were within about 5% of those of PySCF with all electrons, though each metal had only two or three gases. No larger cell was tried, and no second code has repeated a film.", "lab_check": "Against hydroxyls' measured O 1s shifts in eight crystalline hydroxides and oxyhydroxides, r²SCAN's were 14% (0.16 eV) off on average, mostly too small, which passes our bar of 25%. LAK's and HSE06's were 12% off. In amorphous InGaZnO₄, ZnGa₂O₄ and ZnAl₂O₄, seven separations of O 1s from a metal's line, less the same in that metal's own oxide, were 92% (0.23 eV) off in r²SCAN, which misses that bar, though the sources themselves scatter by 0.1 to 0.3 eV. The shifts of metal–metal bonds in GaSe and InSe had the right sign and were 33% too small, but are too few for a test. No shift at a vacancy or a hydride was checked.", "series": "XPS shifts: added H atoms in amorphous In–Ga–Zn oxide (In:Ga:Zn = 10:1:1)", "cell": {"name": "cell 4, site 170", "atoms_with_no_defect": "In60 Ga6 Zn6 O105", "side_Å": 13.36, "film's_density_g/cm³": 6.57}, "charge": "−1", "hydrogen_is": "a hydroxyl", "atoms_within_4_Å_of_the_defect_or_described_below,_by_their_numbers_in_this_cell,_xyz_in_Å": "H 177: 0.00 0.00 0.00; O 124: 0.06 0.98 0.05; O 168: 0.19 -1.82 -0.03; In 5: -1.12 1.54 1.67; O 127: -0.86 -0.52 2.48; O 161: 0.12 0.59 -2.76; In 57: 1.92 1.95 0.76; In 43: 2.23 -1.73 0.34; Ga 60: 1.80 0.41 -2.17; O 159: 2.47 -0.05 1.51; Zn 67: -0.48 -2.33 1.72; O 143: -2.75 1.67 -0.48; In 32: -0.92 -2.82 -1.49; In 42: -2.80 -0.05 -1.78; O 145: 2.53 -1.28 -1.79; O 78: 0.88 1.76 2.74; O 154: 2.73 1.63 -1.17; In 13: 1.15 -0.31 3.32; O 163: 1.36 -2.26 2.49; O 170: 1.04 3.76 0.22", "about_this_form": ["In r²SCAN this form's highest filled level lies over the conduction edge or within 0.3 eV of it, so in a larger cell the band may take its electrons.", "Its H is bonded as at charge +1, and metals nearby trap the two further electrons. Except in Ga-rich films with no In, such forms nearly always lie over their site's form at +1 in HSE06, even with the Fermi level at the conduction edge.", "The film doesn't go back once this defect is undone, so its changes include a lasting rearrangement."], "atoms": [{"line": "O 1s of atom 124", "is": "a hydroxyl's O", "neighbours_(and_how_many_O_each_metal_has)": "In at 2.08 Å (5 O), In at 2.21 Å (6 O); H at 0.983 Å", "from_the_defect_Å": 0.98, "in_the_perfect_film": "Ga at 1.80 Å (4 O), In at 2.16 Å (6 O), In at 2.22 Å (6 O)", "moved_from_there_Å": 2.74, "initial-state_shift_in_r²SCAN_eV": -0.04, "of_which_the_change_from_the_perfect_film_eV": 0.17, "shift_with_the_hole_eV": {"r²SCAN": 0.75, "LAK": 0.86, "HSE06": 0.74}}, {"line": "In 3d of atom 42", "is": "a metal with a share of the trapped electrons", "neighbours": "O at 2.16, 2.23, 2.33 and 2.55 Å; nearest metal In at 3.20 Å", "from_the_defect_Å": 3.32, "in_the_perfect_film": "O at 1.99, 2.13, 2.15, 2.21 and 2.26 Å; nearest metal In at 3.18 Å", "moved_from_there_Å": 0.33, "s_electrons_gained_in_r²SCAN": 0.19, "initial-state_shift_in_r²SCAN_eV": 0.15, "of_which_the_change_from_the_perfect_film_eV": 0.11, "shift_with_the_hole_eV": {"r²SCAN": -0.66, "LAK": -0.64, "HSE06": -0.74}}], "other_atoms_within_4_Å": {"columns": "the atom (and its neighbours), its distance from the defect in Å, its initial-state shift in r²SCAN, and the change in that from the perfect film, in eV", "rows": ["O 168 (In2Zn) 1.83 -0.04 0.19", "In 5 (5 O, was 6 O) 2.53 -0.04 -0.22", "O 127 (In3Zn) 2.68 0.05 -0.30", "O 161 (In2Ga, was In3) 2.83 -0.29 0.28", "In 57 (6 O, was 5 O) 2.84 -0.84 -0.73", "In 43 (5 O) 2.85 0.20 0.10", "Ga 60 (4 O) 2.85 -0.19 -0.07", "O 159 (In4) 2.90 -0.28 -0.27", "Zn 67 (4 O) 2.93 0.06 0.06", "O 143 (In3, was In4) 3.26 -0.13 -0.64", "In 32 (5 O, was 6 O) 3.32 -0.12 0.36", "O 145 (In2GaZn) 3.35 0.19 -0.01", "O 78 (In4) 3.37 -0.60 -0.20", "O 154 (In2Ga) 3.38 -0.65 -0.36", "In 13 (6 O) 3.53 -0.21 -0.07", "O 163 (In3Zn) 3.63 0.06 0.03", "O 170 (In3) 3.90 -0.67 -0.51"]}, "initial-state_shifts_in_r²SCAN_of_the_cell's_104_O_other_than_a_hydroxyl's": {"mean_change_from_the_perfect_film_of_the_10_within_4_Å_eV": -0.18, "greatest_eV": {"here": 0.89, "at_the_same_sites_in_the_perfect_film": 0.85}, "number_over_+0.8_eV": {"here": 1, "at_the_same_sites_in_the_perfect_film": 1}}, "rough_addition_to_the_shifts_beside_the_defect_if_it_were_alone,_with_no_background_or_free_carriers,_as_a_point_charge_in_the_film's_calculated_static_permittivity_eV": -0.17, "mean_seconds_for_one_hole_on_16_vCPUs,_with_the_last_two_starting_from_r²SCAN's_orbitals": {"the start in PBEsol": 384, "r²SCAN": 541, "LAK": 679, "HSE06": 3611}, "run_times": ["r²SCAN ground state, with core levels and field gradients, in VASP, 2 runs (177 to 178 atoms): 661 to 662 s each on 16 vCPUs (AMD EPYC, Intel Xeon).", "single points with a core hole in r²SCAN, then LAK, then HSE06, in VASP, 2 runs (178 atoms): 5,142 to 5,291 s each on 16 vCPUs (AMD EPYC).", "LAK ground state, with core levels and field gradients, in VASP (178 atoms): 1,181 s on 16 vCPUs (AMD EPYC).", "HSE06 ground state, with core levels and field gradients, in VASP (178 atoms): 2,436 s on 16 vCPUs (AMD EPYC)."]}